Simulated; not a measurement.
{"material": "amorphous SiO₂/largely crystalline HfO₂ with an oxide layer of 75% Sr and 25% Ge", "family": "dipole layers between amorphous silica and largely crystalline hafnia", "design": {"dopant": "Ge", "codopant": "Sr", "share": 75}, "added_cations_1e14_per_cm2": {"Ge": 1.81, "Sr": 5.44}, "method": "Learned potentials made this structure. NEP89 quenched the two films, and PET-MAD relaxed them, and then, with every mass set to 25 u, melted the middle of the stack at 5000 K, held it at 3200 K for 4.5 ps, cooled it to 1400 K in 9 ps and then to 100 K, and relaxed it. r²SCAN at 500 eV (PAW, Γ point, dipole correction) then relaxed it for up to 12 steps, towards 0.12 eV/Å. Atoms tagged 0 stayed where the potentials put them, and those tagged 2 moved as one body. The undoped stacks' and crystalline oxides' values were calculated beforehand in the DFT code, with the same PAW files. A threshold shift is the vacuum step of a blank, which is the same stack with a layer of HfO₂, less this stack's.", "check_against_measurements": "This method missed its check: for six elements, differences between mean shifts were 0.32 V off, where 0.25 was allowed and predicting no change gives 0.44. That supports a large change's direction, and not its size. The other quantities are unchecked. No measured shift was compared for Ge. Measured with Sr alone, in other stacks: the most negative of five caps of unknown dose (Kirsch et al., Applied Physics Letters, 2008), whose shifts were 0.25 to 0.6 V in size (Sivasubramani et al., VLSI Symposium 2007).", "limits": "There is no silicon channel, gate metal or fixed charge, and the layer was put at the interface by hand. The potentials have no explicit long-range electrostatics. PET-MAD's energies favour large dipoles more than r²SCAN's do, so it probably exaggerates differences between layers. The slab's free faces can set its gap. The melt's height is fixed by an assumed volume for each oxide, which the added thickness mostly repeats.", "note": "This is one small glass. Its step scatters from glass to glass by 0.6 to 1.2 V, depending on the layer, so only the mean of many is a prediction. A state's shares are as the DFT code divides it among the atoms, and another division would give other shares.", "zero_of_the_shifts": "The blank only adds HfO₂ to HfO₂, which should shift nothing, yet its vacuum step lies 0.26 ± 0.05 V from that of the stack with no layer, for an unknown cause. So the zero of these shifts is unsure by about that much, and those from the blank were mostly more negative than the measured ones.", "threshold_shift_of_all_cells_V": {"mean": -0.923, "standard_error": 0.083, "cells": 128, "mean_from_the_stack_with_no_layer": -0.659}, "r2SCAN": {"vacuum_step_hafnia_less_silica_eV": -1.794, "slab_gap_eV": 3.586, "highest_filled_state_shares": {"Si": 0.05, "O": 0.94, "Hf": 0.0, "Sr": 0.01, "Ge": 0.0}, "lowest_empty_state_shares": {"Si": 0.0, "O": 0.41, "Hf": 0.55, "Sr": 0.04, "Ge": 0.0}, "threshold_shift_V": 0.321, "largest_force_left_eV_per_angstrom": 0.081, "dopants": {"Ge": {"effective_coordination_number": 3.96, "oxygen_bond_angstrom": 1.759, "share_of_its_oxygens_on_Si": 0.0, "share_of_its_oxygens_on_Hf": 0.88}, "Sr": {"effective_coordination_number": 5.35, "oxygen_bond_angstrom": 2.547, "share_of_its_oxygens_on_Si": 0.42, "share_of_its_oxygens_on_Hf": 0.54}}, "Si_O_Si_bridges": 45, "oxygens_on_one_Si": 6, "O_O_bonds": 0}, "structure_from_the_learned_potentials": {"cell_angstrom": [10.5, 10.5, 29.0], "elements": "Si Si O O O O O Si O O Si O O O Si O O O Si O O Si Si O O O O Si O O O O Si O Si O Si O Si O O O O O Si O Si Si Si O O Si Si O O O O O O Si O O O O O Si O Si Si O Si O O O O Hf O Hf Hf Hf O O O O O O Hf Hf Hf O O O Hf Hf Hf O O O O O Hf O O O O Hf Hf O O Hf O Hf O O O Hf Hf O O O Hf Hf O O Hf O Hf Hf O Hf O Hf O O O O O O O O O O O O O Sr O O O O O Sr O O Sr Sr O O Ge Sr Ge Sr", "tags": "000111010100000011001001000110110001111011011111100000000101101100010110222122122112112112122112112122221111222212121212121111222122111111112222111111111111111111", "positions_angstrom": [[7.484, 8.54, 6.158], [7.099, 0.85, 6.147], [1.597, 6.34, 5.816], [6.59, 1.536, 11.797], [3.269, 6.838, 17.113], [8.099, 9.862, 11.559], [4.735, 9.194, 8.825], [1.643, 9.043, 11.522], [6.748, 2.186, 5.281], [9.993, 1.015, 11.194], [2.865, 2.581, 6.283], [6.34, 3.605, 7.391], [8.898, 7.745, 6.205], [1.711, 3.65, 5.847], [1.023, 4.974, 6.458], [5.766, 0.5, 7.047], [5.432, 9.667, 11.886], [8.195, 3.948, 15.086], [5.43, 6.338, 5.922], [4.28, 2.982, 5.643], [8.495, 4.123, 12.172], [6.027, 9.98, 8.297], [9.657, 0.68, 7.977], [10.398, 5.791, 12.504], [5.428, 6.012, 7.537], [2.886, 7.628, 7.773], [1.308, 4.886, 8.06], [2.859, 5.354, 10.948], [4.334, 6.039, 10.895], [9.919, 5.189, 6.266], [6.646, 0.182, 9.597], [1.698, 6.228, 10.213], [6.574, 5.019, 8.174], [10.076, 2.051, 8.772], [5.82, 3.424, 5.85], [1.849, 1.644, 9.981], [6.587, 10.469, 11.215], [5.516, 3.941, 11.98], [1.318, 6.346, 13.105], [6.456, 7.503, 5.492], [4.451, 2.003, 10.328], [9.777, 5.275, 9.975], [7.07, 8.876, 7.706], [1.916, 7.707, 12.452], [5.836, 5.32, 11.168], [6.442, 4.86, 9.746], [9.801, 4.631, 11.463], [5.13, 2.344, 11.806], [9.48, 10.02, 10.728], [3.097, 2.569, 7.883], [2.08, 8.963, 5.687], [1.762, 10.338, 6.517], [2.645, 7.499, 6.168], [8.332, 1.097, 7.167], [2.472, 10.2, 7.961], [7.482, 9.965, 5.347], [10.321, 6.966, 8.217], [2.525, 8.796, 10.162], [4.007, 6.961, 5.479], [0.55, 5.85, 9.141], [2.039, 10.313, 12.326], [2.395, 1.121, 5.763], [9.402, 10.046, 9.108], [2.954, 3.993, 10.141], [0.201, 0.15, 6.847], [9.241, 6.435, 7.095], [7.943, 5.784, 7.787], [0.324, 2.064, 10.252], [3.154, 8.936, 8.695], [0.041, 8.901, 11.154], [3.129, 2.518, 9.517], [5.884, 4.93, 5.194], [5.592, 4.143, 21.789], [5.594, 7.643, 21.783], [8.12, 0.65, 21.983], [2.813, 7.627, 19.011], [8.117, 7.648, 21.98], [4.336, 0.643, 23.366], [5.62, 0.662, 19.706], [9.585, 4.145, 23.378], [2.866, 7.64, 21.974], [9.919, 1.613, 15.642], [6.164, 8.172, 17.72], [0.345, 0.656, 21.785], [6.324, 0.314, 17.833], [1.688, 5.872, 20.028], [4.337, 4.141, 23.372], [4.915, 7.806, 16.151], [2.699, 0.157, 18.916], [5.626, 2.395, 23.746], [3.338, 8.256, 14.896], [0.341, 4.143, 21.795], [9.586, 7.646, 23.367], [8.024, 9.552, 18.2], [10.111, 7.536, 19.662], [3.186, 2.389, 23.801], [1.726, 9.276, 20.1], [6.682, 2.461, 20.171], [0.377, 9.398, 23.729], [9.56, 9.567, 19.678], [1.754, 9.394, 22.262], [0.344, 7.642, 21.785], [2.87, 0.646, 21.976], [3.187, 9.391, 23.787], [7.075, 1.65, 15.512], [10.163, 1.019, 19.681], [7.994, 4.063, 19.505], [0.838, 7.521, 18.066], [8.436, 5.901, 23.8], [9.589, 0.647, 23.37], [5.596, 0.653, 21.787], [1.75, 2.393, 22.275], [5.503, 9.654, 15.391], [5.625, 9.394, 23.734], [4.366, 2.08, 13.167], [7.002, 5.896, 22.272], [0.444, 4.17, 19.674], [8.117, 4.146, 21.992], [1.433, 2.331, 20.043], [3.187, 5.896, 23.798], [6.165, 7.54, 19.612], [7.004, 9.398, 22.27], [9.497, 5.565, 19.957], [8.276, 7.602, 18.889], [8.493, 2.837, 16.65], [4.418, 6.575, 19.468], [4.334, 7.64, 23.362], [1.749, 5.89, 22.274], [8.438, 9.397, 23.798], [1.775, 7.93, 16.066], [0.376, 5.898, 23.746], [7.002, 2.397, 22.277], [4.288, 9.516, 19.651], [5.744, 6.501, 15.003], [1.128, 9.79, 15.518], [9.202, 9.419, 16.613], [6.828, 5.669, 20.139], [9.379, 2.764, 20.272], [0.862, 0.649, 17.977], [2.886, 9.237, 17.554], [8.438, 2.396, 23.806], [5.625, 5.895, 23.738], [0.378, 2.393, 23.749], [2.866, 4.142, 21.989], [1.069, 6.584, 14.681], [3.187, 0.281, 14.282], [0.339, 3.383, 11.193], [7.038, 3.728, 17.815], [6.591, 6.372, 12.063], [2.459, 5.267, 12.553], [9.773, 3.82, 18.025], [8.601, 2.023, 13.366], [4.365, 1.708, 16.106], [8.756, 1.075, 18.219], [4.646, 4.115, 19.559], [4.652, 7.731, 12.787], [6.876, 9.478, 20.139], [4.012, 1.675, 19.179], [5.76, 0.693, 16.179], [8.097, 6.002, 13.882], [10.444, 0.166, 16.458], [5.4, 3.63, 14.894]]}, "structure_after_r2SCAN": {"cell_angstrom": [10.5, 10.5, 29.0], "elements": "Si Si O O O O O Si O O Si O O O Si O O O Si O O Si Si O O O O Si O O O O Si O Si O Si O Si O O O O O Si O Si Si Si O O Si Si O O O O O O Si O O O O O Si O Si Si O Si O O O O Hf O Hf Hf Hf O O O O O O Hf Hf Hf O O O Hf Hf Hf O O O O O Hf O O O O Hf Hf O O Hf O Hf O O O Hf Hf O O O Hf Hf O O Hf O Hf Hf O Hf O Hf O O O O O O O O O O O O O Sr O O O O O Sr O O Sr Sr O O Ge Sr Ge Sr", "tags": "000111010100000011001001000110110001111011011111100000000101101100010110222122122112112112122112112122221111222212121212121111222122111111112222111111111111111111", "positions_angstrom": [[7.484, 8.54, 6.158], [7.099, 0.85, 6.147], [1.597, 6.34, 5.816], [6.605, 1.523, 11.775], [3.35, 6.636, 16.973], [8.111, 9.854, 11.522], [4.735, 9.194, 8.825], [1.622, 8.972, 11.503], [6.748, 2.186, 5.281], [10.043, 0.946, 11.16], [2.865, 2.581, 6.283], [6.34, 3.605, 7.391], [8.898, 7.745, 6.205], [1.711, 3.65, 5.847], [1.023, 4.974, 6.458], [5.766, 0.5, 7.047], [5.437, 9.67, 11.821], [8.248, 3.766, 14.963], [5.43, 6.338, 5.922], [4.28, 2.982, 5.643], [8.469, 4.066, 12.09], [6.027, 9.98, 8.297], [9.657, 0.68, 7.977], [10.39, 5.721, 12.444], [5.428, 6.012, 7.537], [2.886, 7.628, 7.773], [1.308, 4.886, 8.06], [2.869, 5.32, 10.904], [4.348, 5.993, 10.862], [9.919, 5.189, 6.266], [6.671, 0.199, 9.569], [1.709, 6.209, 10.194], [6.574, 5.019, 8.174], [10.076, 2.051, 8.772], [5.82, 3.424, 5.85], [1.872, 1.602, 9.973], [6.607, 10.469, 11.178], [5.516, 3.905, 11.969], [1.315, 6.247, 13.049], [6.456, 7.503, 5.492], [4.474, 1.976, 10.292], [9.781, 5.229, 9.93], [7.07, 8.876, 7.706], [1.88, 7.638, 12.436], [5.85, 5.277, 11.154], [6.455, 4.816, 9.738], [9.786, 4.574, 11.406], [5.135, 2.308, 11.773], [9.497, 9.967, 10.691], [3.097, 2.569, 7.883], [2.08, 8.963, 5.687], [1.762, 10.338, 6.517], [2.645, 7.499, 6.168], [8.332, 1.097, 7.167], [2.472, 10.2, 7.961], [7.482, 9.965, 5.347], [10.321, 6.966, 8.217], [2.546, 8.758, 10.167], [4.007, 6.961, 5.479], [0.551, 5.846, 9.13], [1.974, 10.251, 12.311], [2.395, 1.121, 5.763], [9.413, 10.018, 9.077], [2.953, 3.958, 10.111], [0.201, 0.15, 6.847], [9.241, 6.435, 7.095], [7.943, 5.784, 7.787], [0.35, 2.024, 10.233], [3.154, 8.936, 8.695], [0.026, 8.817, 11.106], [3.142, 2.485, 9.503], [5.884, 4.93, 5.194], [5.641, 3.831, 21.602], [5.643, 7.331, 21.595], [8.168, 0.338, 21.796], [2.897, 7.376, 18.863], [8.165, 7.336, 21.793], [4.384, 0.331, 23.179], [5.671, 0.367, 19.52], [9.634, 3.834, 23.191], [2.914, 7.328, 21.786], [9.978, 1.404, 15.487], [6.24, 7.922, 17.55], [0.394, 0.344, 21.598], [6.38, 0.043, 17.656], [1.771, 5.566, 19.848], [4.386, 3.829, 23.185], [4.964, 7.59, 15.999], [2.718, -0.082, 18.792], [5.674, 2.083, 23.559], [3.385, 8.07, 14.775], [0.39, 3.831, 21.608], [9.634, 7.334, 23.18], [8.072, 9.259, 18.004], [10.164, 7.247, 19.48], [3.235, 2.077, 23.614], [1.748, 8.983, 19.932], [6.744, 2.149, 19.987], [0.426, 9.086, 23.542], [9.588, 9.266, 19.495], [1.802, 9.082, 22.075], [0.392, 7.33, 21.598], [2.918, 0.334, 21.789], [3.235, 9.079, 23.6], [7.145, 1.436, 15.346], [10.184, 0.719, 19.502], [8.058, 3.765, 19.335], [0.901, 7.258, 17.907], [8.484, 5.589, 23.613], [9.638, 0.335, 23.183], [5.645, 0.341, 21.6], [1.798, 2.081, 22.088], [5.563, 9.442, 15.221], [5.674, 9.082, 23.547], [4.352, 2.023, 13.116], [7.05, 5.584, 22.084], [0.513, 3.874, 19.492], [8.166, 3.834, 21.805], [1.494, 2.007, 19.85], [3.236, 5.584, 23.611], [6.254, 7.232, 19.422], [7.053, 9.086, 22.083], [9.573, 5.268, 19.79], [8.346, 7.29, 18.67], [8.545, 2.608, 16.479], [4.501, 6.296, 19.274], [4.383, 7.329, 23.174], [1.798, 5.578, 22.087], [8.487, 9.085, 23.611], [1.825, 7.745, 15.952], [0.425, 5.586, 23.559], [7.05, 2.085, 22.09], [4.301, 9.242, 19.487], [5.771, 6.244, 14.9], [1.172, 9.577, 15.352], [9.244, 9.179, 16.413], [6.894, 5.363, 19.961], [9.447, 2.474, 20.101], [0.887, 0.385, 17.806], [2.907, 9.026, 17.408], [8.486, 2.084, 23.618], [5.674, 5.583, 23.551], [0.426, 2.081, 23.562], [2.915, 3.83, 21.802], [1.081, 6.382, 14.63], [3.215, 0.173, 14.202], [0.336, 3.331, 11.184], [7.076, 3.475, 17.65], [6.612, 6.35, 12.017], [2.461, 5.192, 12.497], [9.827, 3.538, 17.865], [8.682, 1.922, 13.225], [4.46, 1.52, 16.005], [8.791, 0.792, 18.046], [4.708, 3.823, 19.372], [4.679, 7.717, 12.676], [6.921, 9.172, 19.953], [4.076, 1.396, 19.02], [5.836, 0.478, 16.011], [8.107, 5.878, 13.846], [10.478, -0.061, 16.281], [5.475, 3.491, 14.827]]}, "run_times": ["melt and quench of 2 cells with the learned potential PET-MAD, 64 runs (162 atoms): 2,434 to 6,188 s each on 4 vCPUs (AMD EPYC, Intel Xeon).", "r²SCAN relaxation, 128 runs (162 atoms): 106 to 1,242 s each on 16 vCPUs (AMD EPYC, Intel Xeon).", "HSE06 single point, 4 runs (162 atoms): 413 to 866 s each on 16 vCPUs (AMD EPYC, Intel Xeon)."]}